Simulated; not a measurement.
{"series": "Capture at the levels of S_O–Cu_i in monoclinic HfO₂", "what_changes": "the charge", "about": "These values are gathered from the members' own records, and the series may have further members that aren't given here. A pair of members is compared in the methods that have both. The methods disagree on it if two put it in opposite orders, each by more than any stated margin, and it's otherwise too close to tell if one is within that margin. Signs are counted likewise. A percentage is null where the mean size is within the margin. Agreement between methods doesn't show that they're right.", "quantities": [{"quantity": "the level above the valence band, in eV", "methods_and_checks": ["DFT, in supercells of 120 to 224 sites, with the screened hybrid HSE06, r²SCAN with 1/ε∞ of exact exchange (DD-r²SCAN), the middle-range hybrid HISS and plain r²SCAN. Each has its own band edges and its own curves, along the line between the two charges' minima. A small v is a vacancy. HSE06's levels passed their lab check, missing 55 measured ones, mostly in Si, Ge and GaN, by 0.13 eV on average (10% of the gap), while HISS's and r²SCAN's failed it. HSE06's differences within a host missed by 0.14 eV, nearly their own mean size, its only three in oxides were about 0.4 eV too shallow, and no gate oxide or silicon nitride was checked."], "members": [{"member": "(+2/+1)", "note": "It lies on site 2 of O's 2 kinds (3 Hf at a mean 2.08 Å in the crystal). Its own record has further notes.", "HSE06": 2.15, "DD-r²SCAN": 2.73, "HISS": 2.68, "r²SCAN": 1.47}, {"member": "(+1/0)", "note": "It lies on site 2 of O's 2 kinds (3 Hf at a mean 2.08 Å in the crystal). 0 is never the stable charge.", "HSE06": 4.99, "DD-r²SCAN": 5.49, "HISS": 5.74, "r²SCAN": 4.13}, {"member": "(0/-1)", "note": "It lies on site 2 of O's 2 kinds (3 Hf at a mean 2.08 Å in the crystal). 0 is never the stable charge. Its own record has further notes.", "HSE06": 4.62, "DD-r²SCAN": 5.15, "HISS": 5.36, "r²SCAN": 3.77}], "agreement": {"margin": 0.03, "all methods": {"on_each_member's_sign": {"agree": 3, "disagree": 0}, "on_each_pair's_order": {"agree": 3, "disagree": 0}}, "DD-r²SCAN against HSE06": {"on_each_member's_sign": {"agree": 3, "disagree": 0}, "on_each_pair's_order": {"agree": 3, "disagree": 0}, "mean_difference": 0.537, "mean_absolute_difference_as_percent_of_the_mean_size": 13.7, "mean_absolute_difference_in_changes_between_members_as_percent_of_their_mean_size": 2.8}, "HISS against HSE06": {"on_each_member's_sign": {"agree": 3, "disagree": 0}, "on_each_pair's_order": {"agree": 3, "disagree": 0}, "mean_difference": 0.673, "mean_absolute_difference_as_percent_of_the_mean_size": 17.2, "mean_absolute_difference_in_changes_between_members_as_percent_of_their_mean_size": 7.7}, "r²SCAN against HSE06": {"on_each_member's_sign": {"agree": 3, "disagree": 0}, "on_each_pair's_order": {"agree": 3, "disagree": 0}, "mean_difference": -0.797, "mean_absolute_difference_as_percent_of_the_mean_size": 20.3, "mean_absolute_difference_in_changes_between_members_as_percent_of_their_mean_size": 6.3}}}, {"quantity": "the mean of the two charges' relaxation energies, in eV", "methods_and_checks": ["DFT, in supercells of 120 to 224 sites, with the screened hybrid HSE06, r²SCAN with 1/ε∞ of exact exchange (DD-r²SCAN), the middle-range hybrid HISS and plain r²SCAN. Each has its own band edges and its own curves, along the line between the two charges' minima. A small v is a vacancy. These missed their lab check: 20 in HSE06, mostly in GaN, were too large by 0.17 eV on average (53% of their mean), as an offset and not a factor, though changes within a host were good to 28%."], "members": [{"member": "(+2/+1)", "note": "It lies on site 2 of O's 2 kinds (3 Hf at a mean 2.08 Å in the crystal). Its own record has further notes.", "HSE06": 1.42, "DD-r²SCAN": 1.49, "HISS": 1.55, "r²SCAN": 1.26}, {"member": "(+1/0)", "note": "It lies on site 2 of O's 2 kinds (3 Hf at a mean 2.08 Å in the crystal). 0 is never the stable charge. HSE06's, DD-r²SCAN's, HISS's and r²SCAN's rest on an extended curve.", "HSE06": 1.19, "DD-r²SCAN": 1.29, "HISS": 1.33, "r²SCAN": 1.17}, {"member": "(0/-1)", "note": "It lies on site 2 of O's 2 kinds (3 Hf at a mean 2.08 Å in the crystal). 0 is never the stable charge. Its own record has further notes.", "HSE06": 0.95, "HISS": 1.03, "r²SCAN": 0.88}]}, {"quantity": "the classical barrier to capturing an electron, in eV, where the level is in the gap and the curves give one under 2.5", "methods_and_checks": ["DFT, in supercells of 120 to 224 sites, with the screened hybrid HSE06, r²SCAN with 1/ε∞ of exact exchange (DD-r²SCAN), the middle-range hybrid HISS and plain r²SCAN. Each has its own band edges and its own curves, along the line between the two charges' minima. A small v is a vacancy. These missed their lab check: half of 16 in HSE06 were 0.12 to 2.3 eV where the measured activation energy is under 0.09, so a high one doesn't show that the real capture is slow."], "members": [{"member": "(+2/+1)", "note": "It lies on site 2 of O's 2 kinds (3 Hf at a mean 2.08 Å in the crystal). Its own record has further notes."}, {"member": "(+1/0)", "note": "It lies on site 2 of O's 2 kinds (3 Hf at a mean 2.08 Å in the crystal). 0 is never the stable charge. HSE06's, DD-r²SCAN's, HISS's and r²SCAN's rest on an extended curve.", "HSE06": 0.03, "DD-r²SCAN": 0.0, "HISS": 0.04}, {"member": "(0/-1)", "note": "It lies on site 2 of O's 2 kinds (3 Hf at a mean 2.08 Å in the crystal). 0 is never the stable charge. Its own record has further notes. HSE06's rests on an extended curve.", "HSE06": 0.01, "DD-r²SCAN": 0.06, "HISS": 0.01, "r²SCAN": 0.0}]}]}